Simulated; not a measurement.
{"material": "amorphous SiO₂/largely crystalline HfO₂ with an oxide layer of 75% Yb and 25% Mg", "family": "dipole layers between amorphous silica and largely crystalline hafnia", "design": {"dopant": "Mg", "codopant": "Yb", "share": 75}, "added_cations_1e14_per_cm2": {"Mg": 1.81, "Yb": 5.44}, "method": "Learned potentials made this structure. NEP89 quenched the two films, and PET-MAD relaxed them, and then, with every mass set to 25 u, melted the middle of the stack at 5000 K, held it at 3200 K for 4.5 ps, cooled it to 1400 K in 9 ps and then to 100 K, and relaxed it. r²SCAN in VASP at 420 eV (PAW, Γ point, dipole correction) then relaxed it for up to 12 steps, towards 0.12 eV/Å. Atoms tagged 0 stayed where the potentials put them, and those tagged 2 moved as one body. A threshold shift is the vacuum step of a blank, which is the same stack with a layer of HfO₂, less this stack's. The learned potential is poor for open 4f shells, so it melted Lu in place of Yb, and only the DFT relaxation tells the two apart. There Yb is trivalent, with its 4f electrons held in the core, so their levels are left out of the gap. Our DFT code has no PAW file of Eu, Gd or Yb with 4f in the core, so VASP calculated these cells. The undoped ones are our DFT code's.", "check_against_measurements": "This method missed its check: for six elements, differences between mean shifts were 0.32 V off, where 0.25 was allowed and predicting no change gives 0.44. That supports a large change's direction, and not its size. The other quantities are unchecked. No measured shift was compared for Yb.", "limits": "There is no silicon channel, gate metal or fixed charge, and the layer was put at the interface by hand. The potentials have no explicit long-range electrostatics. PET-MAD's energies favour large dipoles more than r²SCAN's do, so it probably exaggerates differences between layers. The slab's free faces can set its gap. The melt's height is fixed by an assumed volume for each oxide, which the added thickness mostly repeats.", "note": "This is one small glass. Its step scatters from glass to glass by 0.6 to 1.2 V, depending on the layer, so only the mean of many is a prediction. A state's shares are of its weight inside VASP's PAW spheres, and another division would give other shares.", "zero_of_the_shifts": "The blank only adds HfO₂ to HfO₂, which should shift nothing, yet its vacuum step lies 0.26 ± 0.05 V from that of the stack with no layer, for an unknown cause. So the zero of these shifts is unsure by about that much, and those from the blank were mostly more negative than the measured ones.", "threshold_shift_of_all_cells_V": {"mean": -0.277, "standard_error": 0.067, "cells": 126, "mean_from_the_stack_with_no_layer": -0.003}, "r2SCAN": {"vacuum_step_hafnia_less_silica_eV": -0.951, "slab_gap_eV": 3.807, "highest_filled_state_shares": {"O": 0.88, "Si": 0.0, "Hf": 0.0, "Yb": 0.11, "Mg": 0.0}, "lowest_empty_state_shares": {"O": 0.14, "Si": 0.0, "Hf": 0.86, "Yb": 0.0, "Mg": 0.0}, "threshold_shift_V": -0.151, "largest_force_left_eV_per_angstrom": 0.412, "dopants": {"Mg": {"effective_coordination_number": 4.31, "oxygen_bond_angstrom": 2.01, "share_of_its_oxygens_on_Si": 0.44, "share_of_its_oxygens_on_Hf": 0.78}, "Yb": {"effective_coordination_number": 5.17, "oxygen_bond_angstrom": 2.178, "share_of_its_oxygens_on_Si": 0.28, "share_of_its_oxygens_on_Hf": 0.64}}, "Si_O_Si_bridges": 43, "oxygens_on_one_Si": 10, "O_O_bonds": 0}, "structure_from_the_learned_potentials": {"cell_angstrom": [10.5, 10.5, 29.0], "elements": "O Si O Si O O Si Si O Si O Si O O O O Si O O O O Si Si O O O Si O O O O O Si O O O O Si O O O O Si O O Si Si Si O O O Si O O Si O O O O O O Si Si O O O O O Si Si Si Si O O O O O Hf O Hf O Hf O O O O Hf O O O Hf O O O Hf Hf O O O O O Hf O O O Hf O O O O O Hf Hf Hf Hf Hf Hf O O Hf O O O O Hf Hf O Hf O O Hf O Hf O O O O Hf Hf Hf O O O O O O O Yb Yb O Yb Yb Mg O O Yb Yb O O Mg O O O", "tags": "1100011110000011101010000110011010101000100101000000110010011111111111001212111211112212122112111112212212221221121221222122121222221111221212111111111111111111111", "positions_angstrom": [[4.46, 0.166, 12.944], [8.334, 4.953, 13.776], [5.775, 4.204, 5.633], [0.482, 7.724, 6.277], [7.397, 4.171, 7.643], [3.017, 3.795, 10.044], [6.401, 1.178, 10.477], [1.665, 7.974, 12.863], [6.926, 5.806, 13.515], [7.151, 4.893, 6.196], [1.87, 5.605, 8.512], [2.647, 4.184, 8.522], [4.549, 8.046, 6.534], [10.038, 4.964, 7.508], [6.862, 2.61, 9.708], [5.873, 5.834, 11.076], [5.775, 7.077, 9.985], [0.224, 9.252, 5.732], [7.255, 7.828, 10.002], [6.677, 8.81, 7.647], [7.873, 3.492, 13.29], [1.114, 0.074, 6.185], [10.056, 5.0, 5.877], [2.691, 8.866, 8.438], [0.391, 0.531, 7.553], [1.202, 4.344, 11.869], [2.131, 3.15, 11.221], [0.072, 7.45, 7.852], [1.223, 1.496, 5.404], [10.258, 5.835, 10.065], [1.077, 2.19, 10.472], [8.544, 4.627, 5.372], [3.019, 8.736, 10.112], [0.797, 4.043, 5.396], [2.963, 2.135, 12.161], [3.434, 2.932, 5.688], [6.846, 10.362, 9.729], [5.918, 7.465, 7.166], [4.088, 4.281, 7.787], [10.306, 6.548, 5.394], [2.358, 6.727, 13.677], [8.363, 1.619, 7.738], [0.286, 5.98, 8.533], [9.373, 3.517, 10.875], [2.669, 10.062, 6.238], [5.55, 6.214, 12.688], [9.507, 0.617, 8.36], [7.537, 9.067, 8.993], [5.611, 6.534, 8.458], [2.092, 7.518, 6.225], [8.942, 9.605, 8.465], [4.738, 3.371, 6.591], [9.926, 1.535, 12.544], [9.483, 1.019, 9.923], [7.131, 2.637, 8.128], [1.788, 3.089, 7.65], [9.364, 5.455, 12.59], [5.706, 2.26, 7.361], [6.842, 6.506, 6.228], [5.387, 7.775, 12.809], [4.83, 1.349, 10.555], [10.094, 1.977, 11.038], [3.43, 5.845, 14.51], [4.535, 8.101, 10.183], [4.379, 5.23, 13.246], [2.096, 7.908, 11.195], [7.103, 1.575, 11.84], [2.933, 10.249, 10.704], [3.769, 0.774, 11.643], [10.238, 4.872, 11.375], [1.808, 2.898, 6.012], [3.081, 8.616, 6.872], [2.019, 0.475, 20.074], [2.073, 9.115, 23.624], [0.251, 3.133, 17.194], [5.573, 9.113, 23.619], [5.672, 0.264, 19.869], [0.549, 1.944, 19.518], [10.461, 8.537, 18.764], [3.824, 2.716, 23.186], [5.562, 2.818, 19.807], [6.613, 2.084, 16.278], [2.597, 4.762, 15.452], [0.348, 0.604, 18.038], [3.826, 4.185, 21.795], [7.326, 4.184, 21.804], [7.114, 6.87, 19.453], [2.082, 6.672, 23.568], [5.261, 7.773, 18.958], [0.323, 4.188, 21.807], [7.323, 2.711, 23.19], [0.583, 5.621, 17.796], [8.714, 1.998, 15.472], [9.073, 6.671, 23.575], [3.913, 1.43, 19.338], [3.765, 6.531, 19.502], [7.45, 3.059, 18.004], [6.368, 1.136, 14.587], [3.786, 5.083, 18.028], [2.077, 3.864, 23.615], [7.327, 1.459, 21.604], [8.151, 1.373, 13.592], [3.832, 6.714, 21.609], [0.316, 1.462, 21.609], [2.03, 5.456, 20.055], [5.576, 5.303, 22.092], [0.321, 9.434, 21.81], [7.326, 6.712, 21.613], [7.304, 0.529, 17.683], [3.822, 9.433, 21.803], [9.071, 3.863, 23.623], [0.536, 6.769, 19.472], [5.591, 4.085, 18.221], [3.825, 7.965, 23.196], [1.996, 4.298, 17.274], [0.323, 7.967, 23.203], [9.073, 5.304, 22.099], [8.674, 5.273, 15.296], [5.575, 1.42, 23.556], [7.324, 7.964, 23.2], [3.822, 1.459, 21.604], [8.924, 0.283, 19.898], [7.326, 9.431, 21.805], [5.575, 6.669, 23.569], [0.046, 1.374, 16.158], [0.322, 2.716, 23.194], [7.098, 5.644, 17.868], [5.574, 0.047, 22.086], [0.326, 6.714, 21.618], [9.071, 9.115, 23.628], [2.072, 0.051, 22.092], [5.571, 3.862, 23.616], [7.322, 1.667, 19.516], [1.745, 1.398, 15.344], [4.831, 9.674, 15.782], [9.071, 5.91, 19.746], [2.072, 1.424, 23.56], [9.072, 0.051, 22.093], [9.061, 9.76, 18.089], [2.076, 5.304, 22.093], [4.917, 2.124, 17.515], [9.07, 1.421, 23.567], [2.333, 7.819, 19.121], [5.606, 5.462, 19.978], [2.294, 2.804, 18.843], [0.08, 7.862, 13.065], [3.555, 10.375, 18.148], [5.494, 9.572, 17.806], [3.24, 0.084, 14.719], [6.01, 3.982, 16.117], [9.114, 4.438, 17.962], [6.543, 6.14, 15.769], [7.399, 3.557, 11.397], [2.155, 9.312, 13.61], [9.334, 2.954, 19.594], [6.077, 9.32, 14.086], [9.262, 8.551, 14.516], [7.649, 8.422, 18.362], [7.357, 8.04, 15.293], [1.795, 9.622, 18.663], [9.74, 9.913, 16.115], [4.516, 6.599, 15.43], [8.125, 9.897, 13.45]]}, "structure_after_r2SCAN": {"cell_angstrom": [10.5, 10.5, 29.0], "elements": "O Si O Si O O Si Si O Si O Si O O O O Si O O O O Si Si O O O Si O O O O O Si O O O O Si O O O O Si O O Si Si Si O O O Si O O Si O O O O O O Si Si O O O O O Si Si Si Si O O O O O Hf O Hf O Hf O O O O Hf O O O Hf O O O Hf Hf O O O O O Hf O O O Hf O O O O O Hf Hf Hf Hf Hf Hf O O Hf O O O O Hf Hf O Hf O O Hf O Hf O O O O Hf Hf Hf O O O O O O O Yb Yb O Yb Yb Mg O O Yb Yb O O Mg O O O", "tags": "1100011110000011101010000110011010101000100101000000110010011111111111001212111211112212122112111112212212221221121221222122121222221111221212111111111111111111111", "positions_angstrom": [[4.495, 0.18, 12.92], [8.377, 5.015, 13.773], [5.775, 4.204, 5.633], [0.482, 7.724, 6.277], [7.397, 4.171, 7.643], [3.05, 3.81, 10.037], [6.442, 1.198, 10.486], [1.684, 8.03, 12.798], [7.003, 5.911, 13.497], [7.151, 4.893, 6.196], [1.87, 5.605, 8.512], [2.647, 4.184, 8.522], [4.549, 8.046, 6.534], [10.038, 4.964, 7.508], [6.881, 2.627, 9.701], [5.937, 5.834, 11.055], [5.795, 7.085, 9.977], [0.224, 9.252, 5.732], [7.28, 7.821, 9.987], [6.677, 8.81, 7.647], [7.864, 3.582, 13.242], [1.114, 0.074, 6.185], [10.056, 5.0, 5.877], [2.691, 8.866, 8.438], [0.391, 0.531, 7.553], [1.233, 4.358, 11.861], [2.158, 3.17, 11.21], [0.072, 7.45, 7.852], [1.223, 1.496, 5.404], [10.271, 5.854, 10.066], [1.103, 2.238, 10.422], [8.544, 4.627, 5.372], [3.052, 8.766, 10.086], [0.797, 4.043, 5.396], [2.98, 2.144, 12.142], [3.434, 2.932, 5.688], [6.86, 10.368, 9.739], [5.918, 7.465, 7.166], [4.088, 4.281, 7.787], [10.306, 6.548, 5.394], [2.377, 6.77, 13.577], [8.363, 1.619, 7.738], [0.286, 5.98, 8.533], [9.391, 3.557, 10.859], [2.669, 10.062, 6.238], [5.629, 6.284, 12.65], [9.507, 0.617, 8.36], [7.537, 9.067, 8.993], [5.611, 6.534, 8.458], [2.092, 7.518, 6.225], [8.942, 9.605, 8.465], [4.738, 3.371, 6.591], [10.02, 1.626, 12.535], [9.504, 1.041, 9.918], [7.131, 2.637, 8.128], [1.788, 3.089, 7.65], [9.441, 5.484, 12.616], [5.706, 2.26, 7.361], [6.842, 6.506, 6.228], [5.501, 7.852, 12.708], [4.875, 1.38, 10.565], [10.126, 2.024, 11.006], [3.482, 5.948, 14.423], [4.561, 8.118, 10.148], [4.444, 5.311, 13.192], [2.123, 7.956, 11.155], [7.17, 1.629, 11.824], [2.977, 10.284, 10.665], [3.795, 0.799, 11.625], [10.274, 4.899, 11.38], [1.808, 2.898, 6.012], [3.081, 8.616, 6.872], [2.126, 0.766, 19.865], [2.192, 9.434, 23.404], [0.386, 3.369, 17.081], [5.692, 9.432, 23.4], [5.774, 0.554, 19.69], [0.64, 2.22, 19.315], [10.567, 8.802, 18.53], [3.943, 3.034, 22.966], [5.698, 3.104, 19.634], [6.704, 2.363, 16.127], [2.682, 4.87, 15.374], [0.454, 0.862, 17.86], [3.945, 4.504, 21.575], [7.444, 4.503, 21.584], [7.233, 7.143, 19.265], [2.201, 6.991, 23.348], [5.38, 8.026, 18.736], [0.442, 4.507, 21.587], [7.442, 3.03, 22.97], [0.662, 5.901, 17.6], [8.802, 2.252, 15.358], [9.192, 6.99, 23.355], [4.031, 1.7, 19.15], [3.875, 6.831, 19.3], [7.532, 3.363, 17.804], [6.467, 1.246, 14.536], [3.905, 5.368, 17.864], [2.196, 4.183, 23.396], [7.446, 1.778, 21.384], [8.221, 1.481, 13.537], [3.95, 7.032, 21.39], [0.435, 1.781, 21.389], [2.138, 5.742, 19.826], [5.695, 5.621, 21.872], [0.44, 9.752, 21.59], [7.445, 7.03, 21.393], [7.432, 0.832, 17.532], [3.941, 9.752, 21.583], [9.19, 4.181, 23.404], [0.634, 7.056, 19.262], [5.691, 4.36, 18.063], [3.944, 8.283, 22.977], [2.098, 4.562, 17.218], [0.442, 8.286, 22.984], [9.192, 5.622, 21.88], [8.723, 5.317, 15.304], [5.694, 1.738, 23.336], [7.442, 8.282, 22.98], [3.941, 1.777, 21.384], [9.063, 0.572, 19.714], [7.444, 9.75, 21.586], [5.694, 6.988, 23.35], [0.147, 1.641, 16.001], [0.441, 3.034, 22.974], [7.194, 5.918, 17.698], [5.693, 0.366, 21.867], [0.444, 7.033, 21.398], [9.19, 9.433, 23.408], [2.191, 0.369, 21.873], [5.69, 4.18, 23.397], [7.477, 1.992, 19.324], [1.834, 1.551, 15.2], [4.975, 9.753, 15.682], [9.178, 6.188, 19.537], [2.19, 1.742, 23.341], [9.191, 0.37, 21.874], [9.17, 10.054, 17.926], [2.195, 5.623, 21.874], [5.025, 2.384, 17.369], [9.188, 1.739, 23.347], [2.434, 8.098, 18.922], [5.714, 5.757, 19.788], [2.421, 3.083, 18.708], [0.096, 7.91, 12.933], [3.672, 10.652, 17.949], [5.648, 9.862, 17.691], [3.288, 0.124, 14.712], [6.055, 4.238, 15.95], [9.2, 4.724, 17.693], [6.574, 6.393, 15.682], [7.393, 3.623, 11.354], [2.155, 9.358, 13.593], [9.402, 3.192, 19.372], [6.184, 9.455, 13.949], [9.39, 8.748, 14.406], [7.762, 8.732, 18.254], [7.508, 8.202, 15.165], [1.911, 9.902, 18.465], [9.814, 10.198, 15.948], [4.545, 6.782, 15.3], [8.215, 10.027, 13.321]]}, "run_times": ["melt and quench of 2 cells with the learned potential PET-MAD, 64 runs (163 atoms): 2,110 to 5,695 s each on 4 vCPUs (AMD EPYC, Intel Xeon).", "r²SCAN relaxation in VASP, 128 runs (163 atoms): 940 to 15,876 s each on 16 vCPUs (AMD EPYC, Intel Xeon).", "HSE06 single point in VASP, 4 runs (163 atoms): 1,570 to 2,206 s each on 16 vCPUs (AMD EPYC)."]}